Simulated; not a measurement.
{"series": "A molecule breaks one of a surface atom's bonds (the etchant: Cl₂; the proton's relay: none; the surface: Si(100)-(2×1), with one Cl on each dimer atom; the site: 1; the atom's end groups: Cl; the atom's bonds to the solid: 3; the O atoms in its back bonds: 1; the kind of bond: one to the solid)", "what_changes": "the bond", "about": "These values are gathered from the members' own records, and the series may have further members that aren't given here. A pair of members is compared in the methods that have both. The methods disagree on it if two put it in opposite orders, each by more than any stated margin, and it's otherwise too close to tell if one is within that margin. Signs are counted likewise. A percentage is null where the mean size is within the margin. Agreement between methods doesn't show that they're right.", "quantities": [{"quantity": "the reaction energy, in eV", "methods_and_checks": [{"for": ["to *O (a back bond)", "to *Si (a back bond)"], "about": "Plane-wave PAW DFT on slabs in VASP 6.6.1, with no zero-point terms. A learned potential proposed the structures, r²SCAN+rVV10 converged them, and any other method is a single point on those. Where 17 saddles from the same search were set against experiments, mostly for small molecules on silicon and metals, r²SCAN+rVV10's energy from the gas was off by 0.38 eV on average (70% of their mean size), and too low in 16. Against seven measured activation energies of eliminations from silanes, halodisilanes and germanes in the gas, r²SCAN+rVV10 with zero-point terms was off by 0.18 eV on average (8%), and missed our mark on the changes between like reactions (0.28 eV off, or about 100% of their mean size). On those molecules ωB97M-V (7%) and CCSD(T) (5%) met our marks. The highest step of one atom's removal didn't predict the measured activation energies of eight whole etches of Si and SiO₂, and missed our mark. Three of those, all by halogens or their atoms, had a stage for which no path to a stable product was found, and the other five were off by 0.8 eV on average (about 80%). These checks, and any counts of repeated searches, are from calculations in our DFT code, another code. The quickest 26 of 28 steps that were searched afresh in both codes had the same sort of outcome, though in one a search found only a part of the path. Their r²SCAN+rVV10 barriers and other energies differed by a mean 0.018 eV (under 2%), and by at most 0.05 eV but for two reaction energies (0.13 and 0.28 eV), whose searches probably found different products. The other 2 weren't compared. RPBE has no dispersion term, so can put a state that dispersion binds, as it does a large adsorbed molecule, far too high. The methods' agreement is therefore also counted without it."}, {"for": ["to *SiCl (a dimer bond)"], "about": "Plane-wave PAW DFT on slabs in VASP 6.6.1, with no zero-point terms. A learned potential proposed the structures, r²SCAN+rVV10 converged them, and any other method is a single point on those. Where 17 saddles from the same search were set against experiments, mostly for small molecules on silicon and metals, r²SCAN+rVV10's energy from the gas was off by 0.38 eV on average (70% of their mean size), and too low in 16. Against seven measured activation energies of eliminations from silanes, halodisilanes and germanes in the gas, r²SCAN+rVV10 with zero-point terms was off by 0.18 eV on average (8%), and missed our mark on the changes between like reactions (0.28 eV off, or about 100% of their mean size). On those molecules ωB97M-V (7%) and CCSD(T) (5%) met our marks. The highest step of one atom's removal didn't predict the measured activation energies of eight whole etches of Si and SiO₂, and missed our mark. Three of those, all by halogens or their atoms, had a stage for which no path to a stable product was found, and the other five were off by 0.8 eV on average (about 80%). These checks, and any counts of repeated searches, are from calculations in our DFT code, another code. The quickest 26 of 28 steps that were searched afresh in both codes had the same sort of outcome, though in one a search found only a part of the path. Their r²SCAN+rVV10 barriers and other energies differed by a mean 0.018 eV (under 2%), and by at most 0.05 eV but for two reaction energies (0.13 and 0.28 eV), whose searches probably found different products. The other 2 weren't compared. RPBE has no dispersion term, so can put a state that dispersion binds, as it does a large adsorbed molecule, far too high. The methods' agreement is therefore also counted without it. A value “on a cluster” is a hybrid's on the slab, corrected to the named method on a cluster that is cut from it, and so isn't independent of that hybrid's."}], "members": [{"member": "to *O (a back bond)", "note": "Its own record lists a doubt. A search for the etchant's first reaction there has a record of its own.", "r²SCAN+rVV10": 1.93, "HSE06-D3(BJ)": 2.05, "rev-vdW-DF2": 1.67, "RPBE": 3.18}, {"member": "to *Si (a back bond)", "note": "Its own record lists a doubt. A search for the etchant's first reaction there has a record of its own.", "r²SCAN+rVV10": -2.55, "HSE06-D3(BJ)": -2.39, "rev-vdW-DF2": -2.34, "RPBE": -0.98}, {"member": "to *SiCl (a dimer bond)", "note": "Its own record lists a doubt. A search for the etchant's first reaction there has a record of its own.", "r²SCAN+rVV10": -2.37, "HSE06-D3(BJ)": -2.28, "rev-vdW-DF2": -2.2, "RPBE": -0.78, "ωB97M-V on a cluster": -2.47}], "agreement": {"margin": 0.03, "all methods but RPBE and ωB97M-V on a cluster": {"on_each_member's_sign": {"agree": 3, "disagree": 0}, "on_each_pair's_order": {"agree": 3, "disagree": 0}}, "all methods": {"on_each_member's_sign": {"agree": 3, "disagree": 0}, "on_each_pair's_order": {"agree": 3, "disagree": 0}}, "HSE06-D3(BJ) against r²SCAN+rVV10": {"on_each_member's_sign": {"agree": 3, "disagree": 0}, "on_each_pair's_order": {"agree": 3, "disagree": 0}, "mean_difference": 0.123, "mean_absolute_difference_as_percent_of_the_mean_size": 5.4, "mean_absolute_difference_in_changes_between_members_as_percent_of_their_mean_size": 1.6}, "rev-vdW-DF2 against r²SCAN+rVV10": {"on_each_member's_sign": {"agree": 3, "disagree": 0}, "on_each_pair's_order": {"agree": 3, "disagree": 0}, "mean_difference": 0.04, "mean_absolute_difference_as_percent_of_the_mean_size": 9.3, "mean_absolute_difference_in_changes_between_members_as_percent_of_their_mean_size": 10.5}, "RPBE against r²SCAN+rVV10": {"on_each_member's_sign": {"agree": 3, "disagree": 0}, "on_each_pair's_order": {"agree": 3, "disagree": 0}, "mean_difference": 1.47, "mean_absolute_difference_as_percent_of_the_mean_size": 64.4, "mean_absolute_difference_in_changes_between_members_as_percent_of_their_mean_size": 7.6}}}]}